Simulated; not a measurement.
{"formula": "Ti2Ga", "space_group": "P6_3/mmc", "property": "the formation energy and the cohesive energy", "method": {"name": "the RPA on formation and cohesion, starting from the crystal as relaxed in r²SCAN", "program": "VASP 6.6.1", "as_run": ["VASP calculated the energy by the RPA, with exact exchange, on r²SCAN's orbitals, for the structure that r²SCAN relaxed, and moved no atom."], "by_quantity": ["formation energy: RPA; from hcp Ti", "cohesive energy: RPA"], "in_general": "Exact exchange plus correlation in the random-phase approximation (RPA), on r²SCAN's orbitals, for the relaxed crystal, its elements and most free atoms, without vibrations. It takes metals and magnets. In our tests it missed 41 measured formation enthalpies by 0.05 eV per atom on average, and r²SCAN by 0.07. Twelve light insulators' cohesive energies were 0.1 to 0.4 eV per atom below the measurements in Goldzak et al. (2022). VASP gives the exchange and correlation energies. In a second check, our DFT code repeats them for the crystal and most elements, but no free atom. Our own scripts combine and extrapolate runs with several cutoffs, k-meshes, boxes and frozen cores.", "caveats": ["In our two tests on magnetic alloys the RPA was no surer than r²SCAN: both came within 0.02 eV per atom of CoPt's measured formation enthalpy, and bound FePt about 0.1 too strongly.", "The error is judged from the changes with the k-mesh and from tests against a second program. The cohesive energy's error also has an allowance for the free atoms, which is largest, and partly a guess, for an open d shell. Both errors leave out the RPA's own error.", "The RPA's orbitals, r²SCAN's and not PBEsol's, were chosen here partly because they matched measured energies and volumes slightly better, in tests that may have included this crystal."]}, "notes": ["VASP calculated the energy by the RPA, with exact exchange, on r²SCAN's orbitals, for the structure that r²SCAN relaxed, and moved no atom.", "In our two tests on magnetic alloys the RPA was no surer than r²SCAN: both came within 0.02 eV per atom of CoPt's measured formation enthalpy, and bound FePt about 0.1 too strongly.", "The error is judged from the changes with the k-mesh and from tests against a second program. The cohesive energy's error also has an allowance for the free atoms, which is largest, and partly a guess, for an open d shell. Both errors leave out the RPA's own error. The calculations went as far as 64 k-points for Ti₂Ga."], "structure": {"cell": {"a": 4.519, "c": 5.467}, "sites": [["Ti", "2a", 0, 0, 0], ["Ti", "2c", "1/3", "2/3", 0.25], ["Ga", "2d", "1/3", "2/3", 0.75]], "relaxed_in": "r²SCAN", "starting_structure": "a measured one from the Crystallography Open Database"}, "values": {"formation_energy_by_the_RPA_in_eV_per_atom": "-0.38 (from hcp Ti)", "cohesive_energy_by_the_RPA_in_eV_per_atom": 4.35}, "notes_on_the_results": {"notes": ["Formation energy by the RPA: −0.38 ± 0.04 eV per atom, from hcp Ti (space group P6_3/mmc) and α-Ga (space group Cmce), whose energies were found beforehand. Solid Ti and Ga are as r²SCAN+rVV10 relaxed them.", "r²SCAN itself gives a formation energy of −0.460 eV per atom, from ω-Ti (space group P6/mmm, lower in r²SCAN than its usual form).", "Cohesive energy by the RPA: 4.35 ± 0.41 eV per atom, from free atoms, without zero-point motion. For comparison, it gives 4.6 ± 0.6 for hcp Ti and 2.72 for α-Ga, in eV per atom.", "r²SCAN itself gives a cohesive energy of 4.53 eV per atom.", "Ti₂Ga was run with spin, in the magnetic order that it was relaxed in, and r²SCAN's orbitals give it up to 0.9 μB on an atom."], "on_the_method": {"uncertainty_of_the_calculation": {"formation energy": "0.04 eV per atom", "cohesive energy": "0.41 eV per atom"}}}, "run_times": {"this_calculation": ["Choice of k-meshes: 1 s on 4 vCPUs (Intel Xeon).", "VASP, r²SCAN ground state, 2 runs (6 atoms, spin-polarised): 3.7 min (12 k-points) and 25 min (3,888 k-points) on 16 vCPUs (AMD EPYC).", "VASP, RPA@r²SCAN total energy with its ground state (6 atoms, 12 k-points, 540 eV cutoff, all bands, 360 eV response cutoff, spin-polarised): 36 min on 32 vCPUs (Intel Xeon).", "VASP, EXX@r²SCAN energy with its ground state, 2 runs (6 atoms, 18 k-points, spin-polarised): 1.8 to 2.1 min each on 16 vCPUs.", "VASP, RPA@r²SCAN total energy at reduced cutoffs with its ground state (6 atoms, 12 k-points, 400 eV cutoff, bands to 219 eV, 149 eV response cutoff, spin-polarised): 4.6 min on 16 vCPUs (AMD EPYC).", "VASP, RPA@r²SCAN total energy at reduced cutoffs with its ground state, 2 runs (6 atoms, 400 eV cutoff, bands to 219 eV, 149 eV response cutoff, spin-polarised): 9.7 min (36 k-points) and 18 min (4×4×4 k-mesh) on 32 vCPUs (AMD EPYC).", "Together these used 44 vCPU-hours."]}}